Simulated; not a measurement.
{"formula": "HfCr2", "space_group": "Fd-3m", "property": "magnetic ground state among collinear orders", "method": {"name": "r²SCAN", "program": "dft", "known_error": "On metals of V to Ni other than oxides and halides in our tests, it told rightly whether a magnet has a net moment or is an antiferromagnet in 82 of 96, made strong magnets' net moments 14% too large on average, and gave moments to 13 of 22 that have no magnetic order."}, "notes": ["The moments are spins alone, and a site's is that within a sphere whose radius is about 0.4 of its atom's shortest bond.", "The values with spin–orbit coupling rest on a further run, with no atom moved and the spins started along c. All the others leave it out.", "r²SCAN puts the magnetic metals Cr, Fe and Co too low in energy beside many of their compounds, so one that has been made can seem unstable, most of all where that element is among its competing phases.", "r²SCAN can give a metal moments that are too large, or that the real one lacks, and can choose the wrong order."], "caution": "Some of these results are doubtful; see the notes after them.", "values": {"magnetic_order": "antiferromagnetic", "kind_of_order_is_decided_in_this_method": true, "net_moment_μB_per_formula_unit": 0.0, "site_moments_μB": {"Cr": [2.1, -2.1]}, "with_spin_orbit": {"sizes_of_spin_moments_μB": {"Cr": 2.1}}, "without_it_on_the_same_k_points": {"sizes_of_spin_moments_μB": {"Cr": 2.1}}, "list_of_orders": [{"order": "the ground state's order (spins opposed in 2/3 of the Cr–Cr pairs at 2.55 Å, 1/3 at 4.42 Å and 2/3 at 5.11 Å)", "energy_meV_per_magnetic_atom": -67}, {"order": "spins opposed in 2/3 of the Cr–Cr pairs at 2.55 Å, 2/3 at 4.42 Å and none at 5.11 Å", "energy_meV_per_magnetic_atom": -45}, {"order": "spins opposed in half of the Cr–Cr pairs at 5.11 Å (0.7 μB on only 1/4 of the Cr)", "energy_meV_per_magnetic_atom": -0.2}, {"order": "no moments", "energy_meV_per_magnetic_atom": 0}]}, "structure": {"origin_choice": 2, "cell": {"a": 7.224}, "sites": [["Hf", "8a", 0.125, 0.125, 0.125], ["Cr", "16d", 0.5, 0.5, 0.5]], "relaxed_in": "r²SCAN", "starting_structure": "a calculated one from the Materials Project"}, "ground_state": {"method": "r²SCAN", "program": "dft", "energy_above_hull_meV_per_atom": 85}, "notes_on_the_results": {"notes": ["By their coarse meshes of k-points, the list's energies can be several meV off.", "Spins are opposed in 2/3 of the Cr–Cr pairs at 2.55 Å.", "This is the lowest state found from 18 collinear starts. The list's distances and energies, per Cr, are from rougher runs with fewer k-points, on one structure close to the final one. With the full k-points, and relaxed only where that promised a gain, this state lies 15.6 meV per Cr below the state whose large Cr spins are parallel.", "In its magnetic order, a distortion strains the crystal by up to 2.7% and shifts atoms by up to 0.03 Å, which is averaged out in the structure that is given.", "In the relaxed state with parallel spins, an ion's moment is under half of its size here, so that difference isn't a coupling of the spins."]}}